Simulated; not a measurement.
{"formula": "BN", "crystal": "cubic BN", "space_group": "F-43m", "property": "how much a point defect lowers the lattice thermal conductivity", "of": {"defect": "Na between the atoms", "charge": 1, "unpaired_electrons": 0, "masses_amu": {"Na": 23.0}, "1e20_per_cm3_as_percent_of_the_atoms": 0.059}, "series": ["Defects between the atoms in cubic BN, at a charge of +1, as scatterers of heat", "Na between the atoms in cubic BN, at each charge, as a scatterer of heat", "Na between the atoms in different crystals, at a charge of +1, as a scatterer of heat"], "method": {"programs": "VASP 6.6.1 for the forces, phono3py 4.13 for three-phonon scattering and the Boltzmann equation, FourPhonon 1.3 for four-phonon scattering, and our own scripts for the sum over the three lowest branches, isotope scattering (by Tamura's formula), relaxations, force constants and T-matrix", "steps": ["The defect's spin and starting structure were taken from a separate search of ours in VASP, among several structures.", "It was relaxed in r²SCAN in supercells of 64 and 216 sites, and from r²SCAN's structure in HSE06 and in PBEsol in 64, each at that method's own lattice constants, in a uniform background charge. Since one k-point can distort a defect in the small supercell, r²SCAN relaxed it there with 4 symmetric ones, and the force that one alone then leaves was taken out of the other two methods' relaxations. Its distances and stretching constants are given for the large supercell in r²SCAN, and for the small one in the other two.", "In each of those, force constants were calculated for the guest and its first neighbours, and for any far-moved or spin-bearing atoms and their neighbours, by moves of ±0.02 Å, with symmetry used for equivalent atoms. HSE06 and PBEsol take the change from the small supercell to the large one from r²SCAN. Further out, to about 7 Å, the change in the force constants comes from the defect's strain and the pure crystal's third-order constants.", "Each phonon's rate of scattering is the T-matrix's, which holds to all orders for one defect in an endless crystal (after Mingo and others, 2010). It's averaged over the defect's orientations, multiplied by the concentration, and added to the phonon's other rates. A rate that is given for a frequency is a weighted mean over the phonons within about 12% of it, each scaled to it as the fourth power (or within about 20% and as the square, for the pure crystal's). So near a sharp resonance it can be far from the rate at that very frequency. Mass and bonds interfere, so their separate parts don't add up to the whole. A resonance here is a frequency at which one scattering channel's phase shift rises through an odd multiple of π/2, where that channel scatters as strongly as it can. It may be sharp or very broad, and is counted only if the shift goes on by at least 0.1π before it falls back. The shifts are found with the crystal's spectrum smoothed over about 0.2% of its highest frequency, so a resonance that needs a sharper feature of that spectrum, such as a flat band's edge, isn't counted. In 200 tests on coarser grids of frequencies and wavevectors, 96% gave the same result within 3%. In the others the lowest resonance moved by up to 60%, or was found on only one grid.", "The pure crystal was relaxed in each method, at 0 K and with no thermal expansion. HSE06's was relaxed in r²SCAN with the hybrid's change in the forces and stress added, as found in a supercell of 64 atoms.", "Its harmonic force constants come from moving each atom by ±0.02 Å, in r²SCAN in a supercell of 216 atoms. HSE06's and PBEsol's are those, plus the method's own difference from r²SCAN in 64 atoms. Each supercell has one k-point, away from Γ, and a cutoff of 420 eV. The dipoles' long-range part has VASP's Born charges in PBEsol, and the electronic permittivity in r²SCAN from our DFT code. It's multiplied by 0.97 in HSE06 and 0.83 in PBEsol, as fitted to their distant force constants.", "Its third- and fourth-order constants were fitted to the forces in small, randomly shaken supercells, in r²SCAN and in PBEsol. HSE06 has no fit of its own. It takes r²SCAN's, with the third order multiplied by 1.06, the ratio of the two methods' cubic forces in one shaken supercell.", "The conductivity is the lattice's alone, with three-phonon, four-phonon and natural isotope scattering, and is a mean over directions unless one is named. Relaxation times were summed over a mesh of 29,791 wavevectors, except in the three lowest branches, which our own script summed over 6,000 distinct ones that crowd towards Γ. There the three- and four-phonon rates are interpolated, with the three-phonon ones near Γ calculated on meshes two and four times as fine. For longer waves than were calculated, both are taken to fall as the square of the frequency. What the full solution of the Boltzmann equation adds to the relaxation times' result was taken from a mesh of 9,261 wavevectors, and the tunnelling between branches was added."], "known_error": "This method missed our pass mark against measurements at 300 K. For 11 impurities that give few free carriers, r²SCAN's added thermal resistivity is typically off by a factor of 1.6, either way, where the mark was 1.5. The worst three are off by 2.5 to 3, and the conductivity itself typically by 22%. Of 21 pairs of their samples that differ clearly, 15 are in the right order. A twelfth impurity gave no result. No interstitial is in that check. It's much worse for dopants that give free carriers. For five in Si, 3C-SiC and GaN, the measured added resistivity is typically four times r²SCAN's, and can be far more, probably because the carriers' own scattering is left out. So these values aren't those of a crystal with that many free carriers. The change in the force constants is cut off beyond the nearest atoms, in every method alike. Against r²SCAN's own forces for a frozen sound wave, on ten dopants, that put the bonds' part of the scattering off by about 10% in the middle of the acoustic band, and by a typical factor of 1.5 (2.7 at worst) at the lowest frequencies tested, either way. Against published calculations of 12 defects, r²SCAN's added resistivity is within 40% for nine. For three shallow dopants it's about two to four times smaller than theirs, which we haven't explained."}, "results": {"r²SCAN": {"mean_conductivity_at_300_K_without_free_carriers_W_per_m_K": {"pure": 788, "1e17 per cm³": 785, "1e18 per cm³": 759, "1e19 per cm³": 596, "1e20 per cm³": 281, "1e21 per cm³": 97.0}, "defects_per_cm3_that_lower_it_by": {"a tenth": 3e+18, "half": 4.3e+19}, "with_1e20_defects_per_cm3": {"fall_at_300_K_percent": 64, "added_thermal_resistivity_at_300_K_m_K_per_kW": 2.3, "conductivity_at_300_K_with_part_of_the_scattering_W_per_m_K": {"the change of the bonds alone, as if the guest had no mass": 314}, "other_conductivities_W_per_m_K": {"at 200 K": {"pure": 1530, "with_defects": 488}, "at 400 K": {"pure": 588, "with_defects": 232}, "at 600 K": {"pure": 414, "with_defects": 196}, "with boundaries that limit free paths to 20 nm, at 300 K": {"pure": 67.5, "with_defects": 48.0}, "with boundaries that limit free paths to 100 nm, at 300 K": {"pure": 216, "with_defects": 99.7}, "with boundaries that limit free paths to 1000 nm, at 300 K": {"pure": 535, "with_defects": 169}}, "below_which_half_of_the_heat_is_carried_by_relaxation_times_at_300_K": {"frequency_THz": {"pure": 11}, "free_path_nm": {"pure": 270}}, "mean_scattering_rates_of_phonons_at_300_K_per_ns": {"3 THz": {"in_the_pure_crystal": 5.4}, "4 THz": {"in_the_pure_crystal": 9.0}, "6 THz": {"in_the_pure_crystal": 19}, "8 THz": {"in_the_pure_crystal": 27}, "12 THz": {"in_the_pure_crystal": 39}, "16 THz": {"in_the_pure_crystal": 69}}}, "lowest_resonance": {"frequency_THz": 10}, "the_guest's_neighbours": [{"to": "4 B", "distance_Å": 1.79, "stretching_constant_eV_per_Å2": 17.5}, {"to": "6 N", "distance_Å": 1.91, "stretching_constant_eV_per_Å2": 14.8}], "principal_stiffnesses_against_moving_that_atom_alone_eV_per_Å2": {"Na": [45.0, 45.0, 45.0]}}, "HSE06": {"mean_conductivity_at_300_K_without_free_carriers_W_per_m_K": {"pure": 879, "1e17 per cm³": 875, "1e18 per cm³": 846, "1e19 per cm³": 666, "1e20 per cm³": 317, "1e21 per cm³": 113}, "defects_per_cm3_that_lower_it_by": {"a tenth": 3e+18, "half": 4.3e+19}, "with_1e20_defects_per_cm3": {"fall_at_300_K_percent": 64, "added_thermal_resistivity_at_300_K_m_K_per_kW": 2.0, "conductivity_at_300_K_with_part_of_the_scattering_W_per_m_K": {"the change of the bonds alone, as if the guest had no mass": 361}, "other_conductivities_W_per_m_K": {"at 200 K": {"pure": 1720, "with_defects": 566}, "at 400 K": {"pure": 651, "with_defects": 257}, "at 600 K": {"pure": 460, "with_defects": 215}, "with boundaries that limit free paths to 20 nm, at 300 K": {"pure": 69.4, "with_defects": 49.8}, "with boundaries that limit free paths to 100 nm, at 300 K": {"pure": 226, "with_defects": 105}, "with boundaries that limit free paths to 1000 nm, at 300 K": {"pure": 579, "with_defects": 184}}, "below_which_half_of_the_heat_is_carried_by_relaxation_times_at_300_K": {"frequency_THz": {"pure": 11}, "free_path_nm": {"pure": 310}}, "mean_scattering_rates_of_phonons_at_300_K_per_ns": {"3 THz": {"in_the_pure_crystal": 4.7}, "4 THz": {"in_the_pure_crystal": 8.4}, "8 THz": {"in_the_pure_crystal": 23}, "12 THz": {"in_the_pure_crystal": 35}, "16 THz": {"in_the_pure_crystal": 65}}}, "lowest_resonance": {"frequency_THz": 11}, "the_guest's_neighbours": [{"to": "4 B", "distance_Å": 1.77, "stretching_constant_eV_per_Å2": 18.2}, {"to": "6 N", "distance_Å": 1.9, "stretching_constant_eV_per_Å2": 15.5}], "principal_stiffnesses_against_moving_that_atom_alone_eV_per_Å2": {"Na": [46.3, 46.3, 46.3]}}, "PBEsol": {"mean_conductivity_at_300_K_without_free_carriers_W_per_m_K": {"pure": 844, "1e17 per cm³": 840, "1e18 per cm³": 812, "1e19 per cm³": 636, "1e20 per cm³": 297, "1e21 per cm³": 105}, "defects_per_cm3_that_lower_it_by": {"a tenth": 3e+18, "half": 4.2e+19}, "with_1e20_defects_per_cm3": {"fall_at_300_K_percent": 65, "added_thermal_resistivity_at_300_K_m_K_per_kW": 2.2, "conductivity_at_300_K_with_part_of_the_scattering_W_per_m_K": {"the change of the bonds alone, as if the guest had no mass": 337}, "other_conductivities_W_per_m_K": {"at 200 K": {"pure": 1640, "with_defects": 524}, "at 400 K": {"pure": 626, "with_defects": 244}, "at 600 K": {"pure": 436, "with_defects": 204}, "with boundaries that limit free paths to 20 nm, at 300 K": {"pure": 69.5, "with_defects": 49.6}, "with boundaries that limit free paths to 100 nm, at 300 K": {"pure": 225, "with_defects": 104}, "with boundaries that limit free paths to 1000 nm, at 300 K": {"pure": 566, "with_defects": 177}}, "below_which_half_of_the_heat_is_carried_by_relaxation_times_at_300_K": {"frequency_THz": {"pure": 11}, "free_path_nm": {"pure": 290}}, "mean_scattering_rates_of_phonons_at_300_K_per_ns": {"3 THz": {"in_the_pure_crystal": 5.2}, "4 THz": {"in_the_pure_crystal": 9.2}, "6 THz": {"in_the_pure_crystal": 17}, "8 THz": {"in_the_pure_crystal": 23}, "12 THz": {"in_the_pure_crystal": 37}, "16 THz": {"in_the_pure_crystal": 69}}}, "lowest_resonance": {"frequency_THz": 10}, "the_guest's_neighbours": [{"to": "4 B", "distance_Å": 1.78, "stretching_constant_eV_per_Å2": 17.6}, {"to": "6 N", "distance_Å": 1.9, "stretching_constant_eV_per_Å2": 14.6}], "principal_stiffnesses_against_moving_that_atom_alone_eV_per_Å2": {"Na": [44.0, 44.0, 44.0]}}}, "structure": {"host": {"cell_in_Å": {"r²SCAN": {"a": 3.613}, "HSE06": {"a": 3.597}, "PBEsol": {"a": 3.607}}, "sites_in_r²SCAN": [["B", "4a", 0.0, 0.0, 0.0], ["N", "4c", 0.25, 0.25, 0.25]], "starting_structure": "a measured one from the Crystallography Open Database"}, "the_guest's_place_in_r²SCAN_as_fractions_of_the_cell": [0.25, 0.25, 0.75], "nearby_atoms_in_r²SCAN_in_Å_from_the_guest_with_x_along_a_and_y_in_the_plane_of_a_and_b": [["Na", 0.0, 0.0, 0.0], ["B", -1.03, -1.03, 1.03], ["B", 1.03, 1.03, 1.03], ["B", -1.03, 1.03, -1.03], ["B", 1.03, -1.03, -1.03], ["N", 0.0, 0.0, 1.91], ["N", -1.91, 0.0, 0.0], ["N", 0.0, 1.91, 0.0], ["N", 0.0, -1.91, 0.0], ["N", 1.91, 0.0, 0.0], ["N", 0.0, 0.0, -1.91]]}, "notes": {"on all the methods": ["These values are for this defect alone, spread at random, with no clusters or precipitates. The higher concentrations may be far more than the crystal can dissolve.", "A charged defect comes with free carriers or with other defects that balance its charge, and their own scattering is left out, as is any heat that carriers conduct. For a shallow dopant, the free carriers can scatter more than the dopant does.", "The charge's pull on the ions is included only within the supercell. In 16 tests in r²SCAN, carrying it on to 11 Å by Coulomb's law typically raised the added resistivity by about 10% (from −4 to +21%), so it's probably a little low here, unless other charges screen that pull. The rates at the lowest frequencies typically rose by half, and at most nearly threefold, while some others fell. In 56 more tests it moved the lowest resonance by over 10% in about a tenth, and at most by a factor of two.", "Spin–orbit coupling is left out.", "In r²SCAN, the added resistivity at 1e20 per cm³ changes by 1.8% without the finest mesh of wavevectors, by relaxation times.", "The pure crystal's own force constants and scattering rates were calculated once beforehand, in 86 core-hours, which the runs below leave out.", "VASP prints its BRMIX warning once in a charged cell's first, rough run, since that starts from neutral atoms' density. That one is harmless."]}, "run_times": ["r²SCAN relaxation in VASP (65 atoms): 312 s on 32 vCPUs (Intel Xeon).", "r²SCAN relaxation in VASP, 2 runs (65 to 217 atoms): 106 to 3,082 s each on 16 vCPUs (AMD EPYC).", "r²SCAN force constants in VASP, 3 runs (65 to 217 atoms): 259 to 2,347 s each on 16 vCPUs (AMD EPYC, Intel Xeon).", "the change in the force constants, and the supercell's stability, 4 runs: 2 s each on 4 vCPUs (AMD EPYC).", "the T-matrix, and the Boltzmann equation in phono3py, 3 runs: 304 to 502 s each on 16 vCPUs (AMD EPYC, Intel Xeon).", "the scattering's phase shifts, for any resonances, 3 runs: 82 to 94 s each on 16 vCPUs (AMD EPYC, Intel Xeon).", "HSE06 relaxation in VASP (65 atoms): 172 s on 16 vCPUs (AMD EPYC).", "HSE06 force constants in VASP (65 atoms): 815 s on 16 vCPUs (Intel Xeon).", "PBEsol relaxation in VASP (65 atoms): 36 s on 16 vCPUs (Intel Xeon).", "PBEsol force constants in VASP (65 atoms): 134 s on 16 vCPUs (AMD EPYC)."]}